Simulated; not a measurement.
{"formula": "SnP", "space_group": "Fm-3m", "property": "plasma frequency and Fermi velocity", "method": {"name": "r²SCAN", "program": "The DFT code and BoltzTraP2 26.3.1", "known_error": "In our tests on 28 metals, its plasma frequencies missed the measured ones by 13% in the median and were mostly too high, most of all in the magnets Fe and FeSn, at 1.7 and 2.6 times the measured."}, "notes": ["BoltzTraP2 interpolated the bands from 165 irreducible k-points. The sums over the Fermi surface are at 300 K, without spin–orbit coupling. The plasma frequency is Drude's, unscreened. All electrons are taken to have one mean free path λ, which isn't calculated. Correlations that make electrons heavier are left out.", "The remaining notes are on the crystal's structure and ground state.", "A real form can lie above another if it is made at high pressure or temperature. DFT can also misrank two forms, as r²SCAN puts rutile above anatase, and hcp Co above bcc."], "caution": "The crystal's structure or ground state is in some doubt; see the notes after the results.", "structure": {"cell": {"a": 5.552}, "sites": [["Sn", "4a", 0, 0, 0], ["P", "4b", 0.5, 0.5, 0.5]], "relaxed_in": "r²SCAN", "starting_structure": "a calculated one from the Materials Project"}, "values": {"plasma_frequency_eV": 8.88, "rms_fermi_velocity_1e5_m_per_s": 14.7, "resistivity_times_mean_free_path_1e-16_ohm_m2": 9.17}, "ground_state": {"method": "r²SCAN", "program": "dft", "energy_above_hull_meV_per_atom": 56, "magnetic_order": "none"}, "notes_on_the_results": {"notes": ["On their own k-mesh, these sums have 0.30 states per eV and atom at the Fermi level.", "The remaining notes are on the crystal's structure and ground state.", "The crystal lies 56 meV per atom above another structure of this formula, one from our own calculations in space group P-3."]}, "run_times": {"this_property": ["r²SCAN single point with band energies, 3 runs (2 atoms, 1,024 k-points): from 4 s (bands at 72 k-points) to 5 s (bands at 320 k-points) on 4 vCPUs (AMD EPYC), summing to 13 s.", "BoltzTraP2, band interpolation and Boltzmann transport, 2 runs (2 atoms, 1 band): 4 s (72 irreducible k-points) and 4 s (165 irreducible k-points) on 4 vCPUs (AMD EPYC).", "Together these used 84 vCPU-seconds."]}}